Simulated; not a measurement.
{"formula": "Li2B4O7", "space_group": "I4_1cd", "property": "the electronic and static permittivities, Born charges and optical vibrations at Γ", "method": {"name": "the dielectric response, starting from the crystal as relaxed in BLYP", "program": "our DFT code", "run_in": "BLYP", "as_run": ["Our DFT code calculated the response to a field and the vibrations at Γ by perturbation theory in BLYP, for the relaxed crystal."], "by_quantity": ["birefringence: BLYP, of the electrons alone, at long wavelengths; in size", "refractive index: BLYP, of the electrons alone, at long wavelengths"], "in_general": "Perturbation theory gives the electronic permittivity and, except in most magnets, the Born charges. Where it can't take the ground state's functional, another stands in. Harmonic vibrations give the ions' part. Against measurements, r²SCAN's electronic permittivity was typically 5% off (HSE06's 2%), at worst 31% high or 66% low, and the top frequency 3%. Across 120 crystals, r²SCAN's static permittivity was typically 4% off below 20, and 21% above. Our DFT code gives the electrons' response and force constants. A repeat uses VASP. Our own scripts take slopes where runs give only forces or Berry phases, impose symmetry and sum rules, find the modes, and apply Gonze and Lee's formulas."}, "notes": ["Our DFT code calculated the response to a field and the vibrations at Γ by perturbation theory in BLYP, for the relaxed crystal."], "structure": {"cell": {"a": 9.614, "c": 11.169}, "sites": [["Li", "16b", 0.1767, 0.1872, 0], ["B", "16b", 0.0437, 0.1146, 0.7579], ["B", "16b", 0.0742, 0.3303, 0.6242], ["O", "8a", 0, 0, 0.1849], ["O", "16b", 0.0671, 0.3477, 0.103], ["O", "16b", 0.0801, 0.172, 0.3256], ["O", "16b", 0.1212, 0.2236, 0.6944]], "relaxed_in": "BLYP", "starting_structure": "a measured one from the Crystallography Open Database"}, "values": {"electronic_permittivity": 2.46, "static_permittivity": 5.6, "refractive_index": 1.57, "birefringence": 0.053, "lowest_optical_vibration_at_Γ_in_cm⁻¹": 88, "highest_vibration_at_Γ_without_the_longitudinal_shift_in_cm⁻¹": 1435, "highest_vibration_at_Γ_with_the_longitudinal_shift_in_cm⁻¹": 1435}, "notes_on_the_results": {"notes": ["Electronic permittivity ε∞, with the ions held: 2.52 in the plane of a and b and 2.35 along c, with a mean of 2.46. Well below the gap and above the vibrations, the mean gives a refractive index of 1.570, and the birefringence is 0.053, with the lower index for a field along c.", "Born charges in e, as means over directions, with their range over an element's sites: Li +1.09, B +2.00 to +2.37, O −1.61 to −1.54.", "Static permittivity, with the ions free and the cell held: 5.67 in the plane of a and b and 5.56 along c, with a mean of 5.63. Of the 3.17 that the ions add to the mean, 0.49 comes from the vibration at 402 cm⁻¹ (kinetic energy 67% Li and 28% O) and 0.37 from that at 241 cm⁻¹ (51% Li and 40% O). The lowest vibration that adds 0.1 or more is at 216 cm⁻¹ (57% Li and 39% O), and adds 0.21. The polar vibrations' mean frequency, weighted by what each adds and taken over inverse squares, is 306 cm⁻¹.", "Optical vibrations at Γ, without the longitudinal shift, run from 88 to 1435 cm⁻¹, and number 153. The lowest one's kinetic energy is 69% O and 29% B, and the highest one's 68% B and 32% O. With the field that a long polar wave brings, the polar vibrations reach 1415 cm⁻¹ at most, so the highest frequency is still the 1435 of one that isn't polar."]}, "run_times": {"this_calculation": ["Our DFT code, BLYP DFPT Γ-point phonons, permittivity and Born charges with their ground state (52 atoms, 16 k-points): 6.5 min on 16 vCPUs (AMD EPYC)."]}}